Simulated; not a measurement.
{"formula": "LiMnS2", "space_group": "Pnnm", "property": "refractive index and optical absorption", "method": {"name": "r²SCAN by independent particles, moved to HSE06's gap, without excitons, local fields, phonons or spin–orbit coupling", "program": "dft", "known_error": "We have no test on magnets, and in our tests on 54 other crystals with direct gaps over 1.2 eV, it missed the refractive index measured below the gap by 3% on average."}, "notes": ["In a magnet one shift for all transitions is crude, and those within an ion's own shell, which colour many such crystals, are missing. Its magnetic order, with its orbitals, has less symmetry than the given structure, and so adds to any difference between polarisations. Domains, or warmth, would average that part out.", "The onsets share the error of HSE06's gap. In our tests on 44 magnetic insulators of 3d metals, HSE06 missed the measured gap, mostly an edge of absorption, by 0.7 eV on average, and was usually too wide.", "The remaining notes are on the crystal's structure and ground state.", "r²SCAN can choose the wrong magnetic order, or give one to a crystal that really has none."], "caution": "The crystal's structure or ground state is in some doubt; see the notes after the results.", "structure": {"cell": {"a": 6.028, "b": 6.381, "c": 3.382}, "sites": [["Li", "2a", 0, 0, 0], ["Mn", "2d", 0, 0.5, 0.5], ["S", "4g", 0.212, 0.3425, 0]], "relaxed_in": "r²SCAN", "starting_structure": "a calculated one, made by putting other elements into a structure from the Materials Project or the Crystallography Open Database and relaxing it with the learned potential PET-OMat"}, "values": {"refractive_index_at_long_wavelengths": 3.07, "electronic_permittivity": 9.43, "refractive_index_at_589_nm": 3.95, "refractive_index_at_589_nm_by_polarisation": {"along a": 3.87, "along b": 3.95, "along c": 4.17}, "birefringence_at_long_wavelengths": 0.428, "birefringence_at_589_nm": 0.306, "abbe_number": null, "onset_of_direct_absorption_at_1_per_μm_eV": 1.92, "onset_above_band_gap_eV": 0.41, "onset_of_direct_absorption_at_10_per_μm_eV": 1.93, "direct_absorption_at_589_nm_per_μm": 33, "efficiency_of_an_ideal_solar_cell_0.5_μm_thick_by_direct_absorption_percent": 18.1}, "ground_state": {"method": "r²SCAN", "program": "dft", "energy_above_hull_meV_per_atom": 0, "magnetic_order": "antiferromagnetic"}, "notes_on_the_results": {"notes": ["Every transition is moved up by 0.61 eV, which makes the least direct gap 1.92 eV, as in HSE06. The band gap in HSE06 is 1.51 eV, and without phonons nothing is absorbed between the two.", "The transition across r²SCAN's least direct gap is weak: its Kane energy 2|p|²/m is 0.48 eV, as a mean over polarisations (0.08 along a, 0.05 along b and 1.3 along c). The first transition at that point whose mean Kane energy is 1 eV or more lies 1.61 eV higher. But absorption is strong just above that gap, so the transition across the least direct gap doesn't describe the edge.", "Up to 9 eV, the mean ε₂, smoothed by 0.1 eV, has peaks of 11 at 2.2 eV, 10 at 3.8 eV and 8.6 at 4.5 eV.", "Light of 589 nm lies above the direct gap, so the index there is the real part of a complex one, which we haven't tested and which can change fast with the wavelength. The mean index doesn't rise from 656 nm to 486, where it is 4.47 and 2.96, so it has no Abbe number.", "Sunlight (AM1.5G) offers 28.7 mA/cm² above the band gap of 1.51 eV, of which a film 500 nm thick on a mirror, with no reflection at its front, absorbs 16.5 by direct transitions. With only the radiative loss of a perfect absorber with that gap, a film's efficiency would be 18.1%. With so indirect a gap a real film also absorbs with a phonon's help, as silicon does, and could be far more efficient.", "The remaining notes are on the crystal's structure and ground state.", "Without a U, the gap in r²SCAN of a compound with moments on an open d shell can be several times too narrow."]}, "run_times": {"this_property": ["HSE06 single point with band energies, 2 runs (16 atoms, 3×3×3 k-mesh, bands at 6 k-points, spin-polarised): 51 to 74 s each on 16 vCPUs (Intel Xeon).", "PBEsol+U single point, 2 runs (16 atoms, 3×3×3 k-mesh, spin-polarised): 12 to 16 s each on 4 vCPUs (Intel Xeon).", "PBEsol+U search for the lowest filling of the orbitals (16 atoms, 3×3×3 k-mesh, spin-polarised, light settings): 25 s on 4 vCPUs (Intel Xeon).", "r²SCAN single point with independent-particle optics (16 atoms, 162 k-points, 134 bands, k·p interpolation between the k-points, spin-polarised): 58 s on 16 vCPUs (Intel Xeon).", "r²SCAN single point with independent-particle optics (16 atoms, 162 k-points, 1 k-point for the optics, 42 empty bands, spin-polarised): 33 s on 16 vCPUs (Intel Xeon).", "Together these used 61 vCPU-minutes."]}}